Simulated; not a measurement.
{"formula": "FeWTe2", "space_group": "P3m1", "property": "Bader charges", "method": {"name": "r²SCAN+rVV10, with Bader's analysis of the density", "program": "our DFT code", "known_error": "In our tests on over 100 crystals, our DFT code's and VASP's mean charges of an element differed by 0.01 e in the median, and by about 0.3 e at most, in perchlorates, where our DFT code's match a calculation with all the electrons."}, "notes": ["Sites are numbered by element in the order of the structure's list, and are given only where an element's atoms differ by 0.05 e or more.", "A Bader charge is not an oxidation state: in a salt it's usually smaller, and in an alloy it also counts how the atoms share the space.", "Our own script averages the atoms' charges, and gives any maximum of the density on a bond between two like atoms of a non-metal or metalloid to those atoms.", "Electrons between the atoms, as in an electride, count as an atom's unless the density has a maximum there.", "The values leave out spin–orbit coupling.", "The remaining notes are on the crystal's structure and ground state.", "r²SCAN+rVV10 can give a metal moments that are too large, or that the real one lacks, and can choose the wrong order."], "caution": "The crystal's structure or ground state is in some doubt; see the notes after the results.", "structure": {"cell": {"a": 3.907, "c": 6.921}, "sites": [["Fe", "1a", 0, 0, 0], ["W", "1b", "1/3", "2/3", 0.1142], ["Te", "1a", 0, 0, 0.3594], ["Te", "1c", "2/3", "1/3", 0.824]], "relaxed_in": "r²SCAN+rVV10", "starting_structure": "a calculated one from the Alexandria database"}, "values": {"mean_charges_e": {"Fe": -0.2, "W": 0.81, "Te": -0.31}, "charges_of_unlike_sites_e": {"Te1": -0.36, "Te2": -0.25}, "mean_basin_volumes_Å3": {"Fe": 12.0, "W": 16.3, "Te": 31.6}}, "ground_state": {"method": "r²SCAN+rVV10", "program": "our DFT code", "energy_above_hull_meV_per_atom": 170, "magnetic_order": "antiferromagnetic", "kind_of_order_is_decided_in_this_method": false}, "notes_on_the_results": {"notes": ["The remaining notes are on the crystal's structure and ground state.", "The magnetic order is undecided, since the lowest states are too close to rank with confidence.", "The ground state's bands, in r²SCAN+rVV10, touch or overlap only slightly, and that functional can close a real gap."]}, "run_times": {"this_property": ["Our DFT code, r²SCAN+rVV10 single point with Bader charges (8 atoms, 216 k-points, spin-polarised): 80 s on 16 vCPUs (Intel Xeon)."]}}